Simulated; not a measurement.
{"material": "GaN with La on 16.7% of the cation sites, stress-free", "series": ["GaN with 8 X on cation sites, in a cell of 48 formula units, stress-free: the element X changes", "Wurtzites with 8 La on cation sites, in a cell of 48 formula units, stress-free: the host changes", "GaN with n La on cation sites, in a cell of 48 formula units, stress-free: the number n changes"], "method": "Plane-wave PAW DFT in our DFT code, with static nuclei, in a neutral periodic cell of 48 formula units, Ga40La8N48. Structures were searched with the learned potential PET-MAD, which also proposed the steps, and relaxed on r²SCAN+rVV10's forces at the k-point (¼, ¼, ¼). Values in r²SCAN, PBEsol and LDA are each relaxed again in that functional, on its own lattice, and HSE06's are single points on the r²SCAN+rVV10 structures. Energies, gaps and charges are taken on four k-points that include Γ, after a search for lower electronic states, which also tries spin in the main method, and in the others if the gap is narrow. A gap is between the last filled and the first empty level there, a defect's included. The smooth cutoff is centred at 570 eV, or 510 eV in HSE06. The cell's size and c/a are free, and it keeps its hexagonal shape. The cations are in one fixed quasi-random arrangement. Coordinations are Hoppe's effective ones, with their weighted bond lengths. The dopants' and vacancies' sites aren't searched again in the reversed state, so it can differ in energy. Uniform reversal is a climbing elastic band on which the columns of atoms along c are held in step. The atoms are otherwise free. A barrier is its top over the starting state. That top wasn't tested for a second unstable direction, so a lower way may lie beside it. The polarisation is half the charge that a reversal moves along c, by Berry phases. Those phases, and the images' and the reversed state's energies, are at (¼, ¼, ¼). The steepest slope is the field along c at which the band's own path would run downhill throughout. Nothing is relaxed in a field, so it only estimates the intrinsic coercive field. Real films switch by nuclei and moving walls, at lower fields. The free path holds no atoms, and its barrier depends on the cell's size. It was searched with PET-MAD, on which its way between the saddles rests. The other methods have only the saddle that is highest in the main one.", "known_errors": ["The checks against measurements give mean differences, for r²SCAN+rVV10 unless another method is named. Our marks were set beforehand. A value's is in brackets, and changes between compositions or stresses have to be within 50% of their size, with 80% going the right way.", "The polarisation, against the remanent one of AlScN, AlBN, AlYN, AlGdN, GaScN and ZnMgO films: 7% off on 15 values (mark 10%); the changes are 37% off; 6 of 6 go the right way. This met our marks.", "The steepest slope of a uniform reversal's energy against its polarisation, in stress-free cells, against alloy films' coercive fields: 4.0 times as large on 9 values (mark 50%). This missed our marks. In clamped AlScN it's 6 times. Films switch by nuclei and moving walls.", "That slope's relative changes, against those of coercive fields: the changes are 39% off; 12 of 14 go the right way. This met our marks.", "Barriers have no measured values. Other dopants weren't checked, nor the effects of vacancies.", "VASP's r²SCAN+rVV10 differs by 1% on 6 barriers (of 228 meV per formula unit on average).", "In undoped crystals, on 24 barriers (of 409 meV per formula unit on average), the differences from the RPA are 3% for r²SCAN+rVV10, 4% for r²SCAN, 8% for PBEsol, 4% for LDA and 2% for HSE06.", "The free path is searched twice, the second time harder, and the lower sound one is kept. ", "Our DFT code warns that the Berry phases' mesh is coarse, but 2×2×4 k-points changed 7 polarisations by 0.2% at most.", "Another quasi-random arrangement of the dopants changed 12 uniform barriers by 4% on average, and 19 meV per formula unit at most."], "starting_state": {"r²SCAN+rVV10": {"a_A": 3.313, "c_A": 5.331, "c_over_a": 1.609, "mean_u": 0.38, "least_and_most_buckling_of_a_column_A": [0.17, 0.78], "volume_per_cation_site_A3": 25.34, "by_element": {"Ga": {"coordination": 3.9, "bond_A": 1.965, "bader_charge_e": 1.62}, "La": {"coordination": 4.0, "bond_A": 2.347, "bader_charge_e": 1.85}, "N": {"coordination": 3.5, "bond_A": 1.978, "bader_charge_e": -1.66}}}, "gap_eV": {"r²SCAN+rVV10": 1.66, "HSE06": 2.53}}, "uniform_reversal": {"by the layered hexagonal structure": {"motion": "Each buckled layer flattens, and buckles the other way.", "barrier_meV_per_formula_unit": {"r²SCAN+rVV10": 402.9, "r²SCAN": 400.2, "PBEsol": 373.2, "LDA": 391.9, "HSE06": 399.3}, "polarisation_uC_per_cm2": {"r²SCAN+rVV10": 120.2, "r²SCAN": 119.5, "PBEsol": 119.6, "LDA": 122.1}, "steepest_slope_as_a_field_there_and_back_MV_per_cm": {"r²SCAN+rVV10": [32.9, 32.5], "r²SCAN": [33.1, 32.9], "PBEsol": [31.2, 30.1], "LDA": [32.9, 31.8]}, "reversed_state's_energy_meV_per_formula_unit": {"r²SCAN+rVV10": 10.0, "r²SCAN": 9.4, "PBEsol": 8.8, "LDA": 9.9}, "r²SCAN+rVV10": {"anions'_mean_travel_against_the_cations_A": 1.278, "effective_charge_of_an_anion_over_that_travel_e": -2.98, "images": {"charge_switched_uC_per_cm2": [0.0, 4.2, 13.3, 32.5, 58.8, 88.8, 120.7, 151.9, 181.9, 208.5, 227.7, 236.7, 240.5], "energy_meV_per_formula_unit": [0.0, 12.1, 58.4, 155.6, 279.1, 371.6, 403.4, 373.1, 282.0, 158.1, 63.0, 20.4, 10.0], "largest_force_left_eV_per_A": 0.07}}, "top": {"r²SCAN+rVV10": {"a_A": 3.434, "c_A": 5.038, "c_over_a": 1.467, "mean_u": 0.5004, "least_and_most_buckling_of_a_column_A": [-0.03, 0.02], "volume_per_cation_site_A3": 25.73, "by_element": {"Ga": {"coordination": 3.5, "bond_A": 1.949, "bader_charge_e": 1.63}, "La": {"coordination": 4.4, "bond_A": 2.37, "bader_charge_e": 1.87}, "N": {"coordination": 3.1, "bond_A": 1.955, "bader_charge_e": -1.67}}}, "gap_eV": {"r²SCAN+rVV10": 1.48, "HSE06": 2.3}}}}, "lowest_free_path_found": {"search": "PET-MAD relaxed 10 paths, towards 1 reversed state. The one that was kept, by its r²SCAN+rVV10 top, began as the route by the layered hexagonal structure, taken by single columns. It has 21 high summits in PET-MAD, of which r²SCAN+rVV10 refined 1.", "barrier_meV_per_formula_unit": {"r²SCAN+rVV10": 65.9, "r²SCAN": 58.8, "PBEsol": 62.9, "LDA": 68.1, "HSE06": 56.5}, "r²SCAN+rVV10": {"barrier_eV_per_cell": 3.16, "barrier_over_the_lowest_uniform_one": 0.16, "columns_at_the_top": {"under a fifth of the way": 10, "on their way": 1, "over four fifths of the way": 13}}, "top": {"r²SCAN+rVV10": {"a_A": 3.315, "c_A": 5.464, "c_over_a": 1.648, "mean_u": 0.5006, "least_and_most_buckling_of_a_column_A": [-0.83, 0.87], "volume_per_cation_site_A3": 26.0, "by_element": {"Ga": {"coordination": 3.9, "bond_A": 1.955, "bader_charge_e": 1.63}, "La": {"coordination": 4.2, "bond_A": 2.389, "bader_charge_e": 1.88}, "N": {"coordination": 3.4, "bond_A": 1.965, "bader_charge_e": -1.67}}}, "gap_eV": {"r²SCAN+rVV10": 1.58, "HSE06": 2.43}}}, "changes": {"from": "GaN, stress-free", "the barrier to uniform reversal by the layered hexagonal structure, in meV per formula unit": {"r²SCAN+rVV10": -87.3, "r²SCAN": -95.2, "PBEsol": -94.9, "LDA": -95.1, "HSE06": -90.4, "methods_agree_on_the_sign": "yes"}, "the barrier on the lowest free path found, in meV per formula unit": {"r²SCAN+rVV10": -60.3, "r²SCAN": -61.2, "PBEsol": -55.6, "LDA": -58.5, "HSE06": -59.9, "methods_agree_on_the_sign": "yes"}, "the polarisation that reverses by the layered hexagonal structure, in μC/cm²": {"r²SCAN+rVV10": -14.0, "r²SCAN": -14.0, "PBEsol": -14.1, "LDA": -14.5, "methods_agree_on_the_sign": "yes"}}, "r²SCAN+rVV10_structure_at_the_top_by_the_layered_hexagonal_structure": {"cell_A": [[10.302, 0.0, 0.0], [0.0, 11.896, 0.0], [0.0, 0.0, 10.077]], "fractional_positions": {"Ga": "0.9944 0.0064 0.9628; 0.1586 0.2415 0.9660; 0.9978 0.1631 0.2206; 0.1698 0.4105 0.1786; 0.9933 0.9999 0.4804; 0.1507 0.2470 0.4704; 0.9911 0.1668 0.7234; 0.1600 0.3990 0.7454; 0.0023 0.4991 0.9378; 0.1381 0.7668 0.9644; 0.0119 0.6799 0.2179; 0.1608 0.9343 0.1837; 0.9944 0.4996 0.5109; 0.1531 0.7539 0.4685; 0.9914 0.6743 0.7305; 0.1540 0.9306 0.7495; 0.3335 0.0034 0.9627; 0.5046 0.2487 0.9849; 0.3278 0.1726 0.1986; 0.5073 0.3977 0.2078; 0.5017 0.2475 0.4507; 0.3285 0.1605 0.7362; 0.3398 0.4881 0.9671; 0.5013 0.7479 0.9454; 0.4959 0.9339 0.2205; 0.5049 0.7528 0.4960; 0.5072 0.9200 0.7188; 0.8316 0.2572 0.9675; 0.6726 0.1586 0.2477; 0.6715 0.9954 0.4754; 0.8350 0.2484 0.4809; 0.6679 0.1576 0.6949; 0.8366 0.4165 0.7221; 0.6739 0.5003 0.9708; 0.8399 0.7457 0.9691; 0.8484 0.9203 0.2489; 0.6712 0.5002 0.4716; 0.8411 0.7484 0.4832; 0.6823 0.6727 0.7240; 0.8380 0.9168 0.7014", "La": "0.3234 0.0045 0.4720; 0.5154 0.4005 0.7216; 0.3203 0.6661 0.2057; 0.3128 0.4805 0.4501; 0.3168 0.6704 0.7253; 0.6749 0.9993 0.9724; 0.8616 0.4211 0.2301; 0.6662 0.6786 0.2223", "N": "0.0009 0.0080 0.2183; 0.1539 0.2463 0.1835; 0.9993 0.1594 0.4911; 0.1194 0.3968 0.4625; 0.9912 0.0052 0.7254; 0.1618 0.2369 0.7529; 0.9839 0.1678 0.9537; 0.1649 0.4132 0.9633; 0.0539 0.5297 0.2232; 0.1430 0.7781 0.1637; 0.0073 0.6608 0.5047; 0.1350 0.9058 0.4660; 0.0038 0.4943 0.7267; 0.1327 0.7749 0.7700; 0.9888 0.6578 0.9438; 0.1633 0.9407 0.9685; 0.3302 0.0096 0.2085; 0.5049 0.2350 0.2245; 0.3232 0.2024 0.4542; 0.5265 0.4063 0.4591; 0.3235 0.9987 0.7265; 0.4973 0.2108 0.7094; 0.3388 0.1686 0.9801; 0.5034 0.4094 0.9671; 0.3404 0.4616 0.2025; 0.4886 0.7831 0.2202; 0.3257 0.6919 0.4729; 0.5201 0.9110 0.4988; 0.3113 0.4768 0.7157; 0.5239 0.7556 0.7216; 0.3482 0.6520 0.9649; 0.4771 0.9069 0.9412; 0.6701 0.9965 0.2333; 0.8366 0.2297 0.2536; 0.6649 0.1604 0.4701; 0.8305 0.4220 0.4863; 0.6788 0.9984 0.7150; 0.8267 0.2522 0.6945; 0.6713 0.1906 0.9724; 0.8450 0.4155 0.9659; 0.6543 0.4861 0.1880; 0.8652 0.7610 0.2627; 0.6654 0.6610 0.4807; 0.8338 0.9190 0.4699; 0.6979 0.5166 0.7534; 0.8357 0.7571 0.6894; 0.6730 0.6760 0.9645; 0.8635 0.8983 0.9805"}}, "run_times": ["one route's r²SCAN+rVV10 relaxations and elastic bands in our DFT code, with starts and steps from PET-MAD (96 atoms): 1,221 s on 4 vCPUs (AMD EPYC).", "a search for paths with PET-MAD, and its r²SCAN+rVV10 saddles in our DFT code (96 atoms): 2,280 s on 8 vCPUs (AMD EPYC).", "a search for paths with PET-MAD, and its r²SCAN+rVV10 saddles in our DFT code (96 atoms): 3,773 s on 16 vCPUs (AMD EPYC).", "r²SCAN+rVV10 single points in our DFT code, with a search for lower electronic states and Bader charges (96 atoms): 667 s on 8 vCPUs (AMD EPYC).", "the phases, bands and saddle relaxed again in r²SCAN, in our DFT code, with steps from PET-MAD (96 atoms): 1,176 s on 4 vCPUs (AMD EPYC).", "r²SCAN single points in our DFT code, with a search for lower electronic states (96 atoms): 95 s on 8 vCPUs (AMD EPYC).", "the phases, bands and saddle relaxed again in PBEsol, in our DFT code, with steps from PET-MAD (96 atoms): 839 s on 4 vCPUs (AMD EPYC).", "PBEsol single points in our DFT code, with a search for lower electronic states (96 atoms): 73 s on 8 vCPUs (AMD EPYC).", "the phases, bands and saddle relaxed again in LDA, in our DFT code, with steps from PET-MAD (96 atoms): 872 s on 4 vCPUs (AMD EPYC).", "LDA single points in our DFT code, with a search for lower electronic states (96 atoms): 79 s on 8 vCPUs (AMD EPYC).", "HSE06 single points in our DFT code, with a search for lower electronic states (96 atoms): 44 s on one H100.", "r²SCAN+rVV10 single points in our DFT code, with a search for lower electronic states and Berry phases (96 atoms): 162 s on 8 vCPUs (AMD EPYC).", "r²SCAN single points in our DFT code, with a search for lower electronic states and Berry phases (96 atoms): 158 s on 8 vCPUs (AMD EPYC).", "PBEsol single points in our DFT code, with a search for lower electronic states and Berry phases (96 atoms): 131 s on 8 vCPUs (AMD EPYC).", "LDA single points in our DFT code, with a search for lower electronic states and Berry phases (96 atoms): 125 s on 8 vCPUs (AMD EPYC)."]}